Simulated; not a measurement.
{"formula": "Sr4O3F2", "space_group": "C2/m", "property": "band gap", "method": {"name": "HSE06, without phonons or spin–orbit coupling, but for the values that name the coupling", "program": "dft"}, "notes": ["Coordinates of k are in the reciprocal axes of the conventional cell."], "values": {"band_gap_eV": 4.8, "gap_type": "direct", "valence_top_at": "Γ", "conduction_bottom_at": "Γ", "least_direct_gap_eV": 4.8, "band_gap_with_spin_orbit_eV": 4.79}, "structure": {"cell": {"a": 12.256, "b": 3.626, "c": 9.265, "beta": 124.14}, "sites": [["Sr", "4i", 0.2321, 0, 0.2953], ["Sr", "4i", 0.4093, 0, 0.1099], ["O", "2a", 0, 0, 0], ["O", "4i", 0.2007, 0, 0.8166], ["F", "4i", 0.3634, 0, 0.62]], "relaxed_in": "r²SCAN", "starting_structure": "a calculated one from the Alexandria database"}, "ground_state": {"method": "r²SCAN", "program": "dft", "energy_above_hull_meV_per_atom": 81, "band_gap_eV": 3.83, "magnetic_order": "none"}, "notes_on_the_results": {"notes": ["The valence bands are as high at the zone-boundary point k = (0, 0, 0.5), to within 0.01 eV.", "The gap with spin–orbit coupling is HSE06's, less the 0.01 eV that the coupling takes from the gap in r²SCAN on this structure."], "on_the_method": {"known_error": "In our tests on crystals other than halides to which it gave 4 to 6 eV, HSE06 missed 14 measured band gaps by 0.4 eV on average, nearly always too narrow, and 28 edges of absorption by as much, either way."}}, "run_times": {"this_property": ["HSE06 single point with band energies (9 atoms, 30 k-points, bands at 4 k-points): 11 s on 16 vCPUs (AMD EPYC).", "r²SCAN+SOC single point with band energies (9 atoms, 81 k-points, with a search for the band edges over many further k-points): 9 s on 16 vCPUs (AMD EPYC).", "Together these used 5.3 vCPU-minutes.", "Of these, the runs added for a study of the band edges with spin–orbit coupling (methods run: r²SCAN+SOC) used 2.4 vCPU-minutes.", "A calculation may also rest on runs that weren't added for it."]}}